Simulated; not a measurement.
{"formula": "FeCl2", "space_group": "C2/m", "property": "infrared spectrum", "method": {"name": "r²SCAN+U+rVV10 (U = 2.5 eV on Fe), from the harmonic vibrations at Γ and the Born charges, with those charges from Berry phases, and with the electronic permittivity in HSE06", "program": "dft", "known_error": "In our tests of r²SCAN on 200 measured infrared and Raman lines of 41 crystals, half of the frequencies were within 1.6% and nine in ten within 7%, soft ones worst, but no intensity was compared with a measurement; none of those tests was on a magnet."}, "notes": ["In our tests HSE06's electronic permittivity was 5% below the measured one in MnO, and 7 to 25% below PBEsol+U's in four oxides.", "Only a few kinds of bond are examined in naming a mode's motion, so it may also stretch others.", "The lines are at their harmonic, transverse frequencies. Stability away from Γ wasn't calculated. Intensities are areas, averaged over directions and for a mole of the formula as it's written. A relative one has the largest as 100, and is null where symmetry forbids the line. Brackets give the direction of the field that is absorbed. Only the main shares of the kinetic energy are given.", "The remaining notes are on the crystal's structure and ground state.", "In our tests on five chlorides and bromides, the gap in r²SCAN with a U was up to 1.5 eV too narrow.", "r²SCAN+U+rVV10 can choose the wrong magnetic order, or give one to a crystal that really has none.", "With a U, an order of the d orbitals can distort a crystal far more than it really does."], "caution": "The crystal's structure or ground state is in some doubt; see the notes after the results.", "structure": {"cell": {"a": 6.283, "b": 3.543, "c": 5.809, "beta": 90.01}, "sites": [["Fe", "2a", 0, 0, 0], ["Cl", "4i", 0.3343, 0, 0.7622]], "relaxed_in": "r²SCAN+U+rVV10 (U = 2.5 eV on Fe)", "starting_structure": "a calculated one from the Materials Project"}, "values": {"infrared_active_lines": 3, "strongest_line_cm-1": 194, "its_intensity_km_per_mol": 209, "total_intensity_km_per_mol": 438, "highest_polar_longitudinal_frequency_cm-1": 302, "lines": [{"frequency_cm-1": 117, "symmetry": "Bg", "relative_intensity": null, "raman_active": true, "kinetic_energy": "Cl 100%"}, {"frequency_cm-1": 159, "symmetry": "Ag", "relative_intensity": null, "raman_active": true, "kinetic_energy": "Cl 100%"}, {"frequency_cm-1": 194, "symmetry": "Au (∥ b)", "relative_intensity": 100, "raman_active": false, "kinetic_energy": "Fe 56%, Cl 44%", "motion": "stretches Fe–Cl"}, {"frequency_cm-1": 196, "symmetry": "Bu (⊥ b)", "relative_intensity": 78, "raman_active": false, "kinetic_energy": "Fe 56%, Cl 44%", "motion": "stretches Fe–Cl"}, {"frequency_cm-1": 251, "symmetry": "Ag", "relative_intensity": null, "raman_active": true, "kinetic_energy": "Cl 100%"}, {"frequency_cm-1": 269, "symmetry": "Bu (⊥ b)", "relative_intensity": 32, "raman_active": false, "kinetic_energy": "Fe 56%, Cl 44%", "motion": "stretches Fe–Cl"}]}, "ground_state": {"method": "r²SCAN+U+rVV10", "program": "dft", "energy_above_hull_meV_per_atom": 0, "magnetic_order": "antiferromagnetic"}, "notes_on_the_results": {"notes": ["By symmetry, the optical modes are 2Ag + Bg, seen in Raman spectra alone; and Au + 2Bu, seen in infrared spectra alone.", "The Born charges, as means over directions and each element's atoms, are 2.10 for Fe and −1.05 for Cl. A line's dipole needn't follow from the mean Born charges, since their principal values run from 1.37 to 2.59 for Fe and from −1.29 to −0.69 for Cl.", "The remaining notes are on the crystal's structure and ground state.", "The crystal's relaxation began in space group P-3m1 with 3 atoms in the primitive cell, and didn't keep that symmetry.", "Learned potentials relaxed some other structures of this formula and put them higher, and DFT didn't calculate them, so one may still be lower."]}, "run_times": {"this_property": ["r²SCAN+U+rVV10 finite-difference Γ-point phonons with their ground state (6 atoms, 128 k-points, spin-polarised): 4.3 min on 16 vCPUs (AMD EPYC).", "r²SCAN+U+rVV10 single point with Berry-phase polarisation, 4 runs (6 atoms, 192 k-points, spin-polarised): 11 to 26 s each on 4 vCPUs (Intel Xeon), summing to 85 s.", "r²SCAN+U+rVV10 single point with Berry-phase polarisation, 3 runs (6 atoms, 192 k-points, spin-polarised): 15 to 54 s each on 16 vCPUs, summing to 95 s.", "HSE06 single point (6 atoms, 30 k-points, spin-polarised): 57 s on 16 vCPUs (Intel Xeon).", "HSE06 DFPT permittivity and Born charges with their ground state (6 atoms, 30 k-points, further k-points of its own for the field's response, spin-polarised): 95 s on 16 vCPUs (Intel Xeon).", "Together these used 2.3 vCPU-hours."]}}